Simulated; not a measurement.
{"formula": "MgZnO2", "space_group": "P3m1", "property": "dielectric response", "method": {"name": "r²SCAN perturbation theory, at 0 K", "program": "dft", "known_error": "In our tests against measurements, in r²SCAN, electronic permittivities of main-group and closed-shell compounds were typically 4% too high (65 crystals), and static ones under 20 were 4% off (85, mostly measured at room temperature)."}, "notes": ["The indices and the reflectance, at normal incidence, hold well below the gap and above the vibrations, and the polarisability is by Clausius and Mossotti's relation. A single permittivity is a mean over directions, and the single index and the reflectance follow from the mean electronic permittivity. The principal indices are listed lowest first, and the birefringence is their spread.", "Tensors have x along a and y in the plane of a and b, and a Born tensor is that of the atom at its site's listed position, with a row for each direction of the field. An element's sites are numbered in the structure's order.", "The listed frequencies are harmonic, at Γ and transverse, with each degenerate set given once. Stability away from Γ wasn't calculated.", "The static permittivity is for a cell that keeps its shape, so it leaves out any part from a piezoelectric strain.", "The remaining notes are on the crystal's structure and ground state.", "The gap of an oxide of Zn, Cd, In or tetravalent Sn in r²SCAN is often half the real one."], "structure": {"cell": {"a": 3.261, "c": 5.128}, "sites": [["Mg", "1a", 0, 0, 0], ["Zn", "1b", "1/3", "2/3", 0.4939], ["O", "1a", 0, 0, 0.6131], ["O", "1b", "1/3", "2/3", 0.1078]], "relaxed_in": "r²SCAN", "starting_structure": "a calculated one from the Materials Project"}, "values": {"static_permittivity": 7.16, "electronic_permittivity": 3.44, "ionic_permittivity": 3.73, "refractive_index": 1.85, "principal_refractive_indices": [1.848, 1.857, 1.857], "birefringence": 0.009, "reflectance_below_the_gap": 0.09, "electronic_polarisability_Å3_per_formula_unit": 5.05, "static_permittivity_tensor": [[6.97, 0, 0], [0, 6.97, 0], [0, 0, 7.55]], "electronic_permittivity_tensor": [[3.45, 0, 0], [0, 3.45, 0], [0, 0, 3.42]], "born_charges_e": [{"site": "Mg", "mean": 1.88, "tensor": [[1.8, 0, 0], [0, 1.8, 0], [0, 0, 2.04]]}, {"site": "Zn", "mean": 2.02, "tensor": [[2.08, 0, 0], [0, 2.08, 0], [0, 0, 1.91]]}, {"site": "O1", "mean": -2.04, "tensor": [[-2.15, 0, 0], [0, -2.15, 0], [0, 0, -1.82]]}, {"site": "O2", "mean": -1.86, "tensor": [[-1.73, 0, 0], [0, -1.73, 0], [0, 0, -2.12]]}], "infrared_active_frequencies_cm-1": [135, 323, 405, 451, 541, 541], "permittivity_that_each_adds": [0.04, 0.32, 1.61, 1.06, 0.0, 0.7], "other_optical_frequencies_cm-1": [], "highest_polar_longitudinal_frequency_cm-1": 666}, "ground_state": {"method": "r²SCAN", "program": "dft", "energy_above_hull_meV_per_atom": 53, "magnetic_order": "none"}, "notes_on_the_results": {"notes": ["Of the 3.73 that the ions add to the mean permittivity, 1.61 comes from the vibration at 405 cm⁻¹ (kinetic energy 84% O and 15% Zn), 1.06 from that at 451 cm⁻¹ (53% Mg and 47% O) and 0.70 from that at 541 cm⁻¹ (62% O and 38% Mg). The lowest vibration that adds 0.1 or more is at 323 cm⁻¹ (46% Zn, 29% O and 26% Mg), and adds 0.32. The polar vibrations' mean frequency, weighted by what each adds and taken over inverse squares, is 425 cm⁻¹. That leaves out those under 323 cm⁻¹, which together add only 0.04.", "The lowest optical vibration's kinetic energy is 41% Mg, 31% Zn and 28% O, and the highest one's 62% O and 38% Mg."]}, "run_times": {"this_property": ["r²SCAN DFPT Γ-point phonons, permittivity and Born charges with their ground state (4 atoms, 384 k-points, further k-points of its own for the field's response): 30 s on 4 vCPUs (Intel Xeon Platinum 8488C)."]}}